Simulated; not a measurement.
{"formula": "SrSeS2", "space_group": "C2/c", "property": "Bader charges", "method": {"name": "r²SCAN+rVV10, with Bader's analysis of the density", "program": "our DFT code", "known_error": "In our tests on over 100 crystals, our DFT code's and VASP's mean charges of an element differed by 0.01 e in the median, and by about 0.3 e at most, in perchlorates, where our DFT code's match a calculation with all the electrons."}, "notes": ["A Bader charge is not an oxidation state: in a salt it's usually smaller, and in an alloy it also counts how the atoms share the space.", "Our own script averages the atoms' charges, and gives any maximum of the density on a bond between two like atoms of a non-metal or metalloid to those atoms."], "caution": "The crystal's structure or ground state is in some doubt; see the notes after the results.", "values": {"mean_charges_e": {"Sr": 1.55, "Se": 0.13, "S": -0.84}, "mean_basin_volumes_Å3": {"Sr": 19.1, "Se": 29.9, "S": 30.4}}, "structure": {"cell": {"a": 8.299, "b": 7.421, "c": 8.26, "beta": 120.19}, "sites": [["Sr", "4e", 0, 0.1182, 0.25], ["Se", "4e", 0, 0.6009, 0.25], ["S", "8f", 0.1445, 0.2078, 0.6567]], "relaxed_in": "r²SCAN+rVV10", "starting_structure": "a calculated one from the Alexandria database"}, "ground_state": {"method": "r²SCAN+rVV10", "program": "our DFT code", "energy_above_hull_meV_per_atom": 99, "magnetic_order": "none"}, "notes_on_the_results": {"notes": ["The remaining notes are on the crystal's structure and ground state.", "Started from a learned potential's guess instead, DFT relaxes the crystal into another form, with space group C2/c and 27.64 Å³ per atom, which is 21 meV per atom lower, and which the energy above the hull doesn't count.", "At its size, the gap in r²SCAN+rVV10 is typically 20 to 40% too narrow, by our tests, and can be under half the real one."]}, "run_times": {"this_property": ["Our DFT code, r²SCAN+rVV10 single point with Bader charges (8 atoms, 175 k-points): 25 s on 4 vCPUs (AMD EPYC)."]}}